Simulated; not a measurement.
{"formula": "Na2LaCeTi4O12", "space_group": "C2", "property": "effective masses", "method": {"name": "r²SCAN+U without spin–orbit coupling or phonons, as the bare bands' conductivity masses, averaged over each edge's carriers at 300 K", "program": "The DFT code and BoltzTraP2 26.3.1"}, "notes": ["A carrier's mass is the harmonic mean over directions.", "The distance to the next band is the least at one k-point, among the states within 0.1 eV of the edge.", "A density-of-states mass is that of one band with both spins which would hold as many carriers.", "The moments are held in their order, which a real crystal may have lost at 300 K. Another order, even of nearly the same energy, can halve or double a heavy mass.", "The calculated cell is nearly 2 copies of a smaller one. That folds the bands, so the next band can be the same one, brought from another wavevector.", "These masses can depend strongly on the U, and with the same U two codes differed by a quarter in one of our tests. Real carriers in such a crystal may hop as small polarons, which are left out.", "The remaining notes are on the crystal's structure and ground state.", "In our tests on UO₂, CeO₂ and CeF₃, the gap in r²SCAN+U was about 1 to 3 eV too narrow (against the measured gaps in Chen and Kaltsoyannis, J. Phys. Chem. C 126, 11426, 2022; Lukens et al., Chemical Science, 2023; and Itoh et al., Journal of Luminescence, 2009).", "r²SCAN+U can choose the wrong magnetic order, or give one to a crystal that really has none."], "caution": "Some of these results are doubtful; see the notes after them.", "values": {"electron_mass_mₑ": 0.93, "electron_masses_by_direction_mₑ": {"normal to the bc plane": 0.85, "along c": 0.98, "along b": 0.98}, "electron_density_of_states_mass_mₑ": 2.0, "effective_density_of_conduction_states_at_300_K_per_cm3": 7e+19, "distance_to_the_next_conduction_band_of_its_spin_eV": 0.0, "distance_to_the_conduction_bottom_of_the_other_spin_eV": 0.03, "hole_mass_mₑ": 40, "hole_masses_by_direction_mₑ": {"along b": 36, "at 4° from a": 38, "at 4° from the normal to the ab plane": 49}, "hole_density_of_states_mass_mₑ": 10, "effective_density_of_valence_states_at_300_K_per_cm3": 8.5e+20, "distance_to_the_next_valence_band_of_its_spin_eV": 1.79, "distance_to_the_valence_top_of_the_other_spin_eV": 1.88}, "structure": {"cell": {"a": 9.425, "b": 5.464, "c": 9.463, "beta": 109.56}, "sites": [["Na", "4c", 0.2502, 0, 0.2487], ["La", "2a", 0, 0.5007, 0], ["Ce", "2b", 0, -0.0004, 0.5], ["Ti", "4c", 0.1257, 0.0009, 0.8744], ["Ti", "4c", 0.1267, 0.4992, 0.3764], ["O", "2a", 0, 0.9442, 0], ["O", "2b", 0, 0.4368, 0.5], ["O", "4c", 0, 0.28, 0.7789], ["O", "4c", -0.0002, 0.7803, 0.7191], ["O", "4c", 0.2492, 0.0568, 0.7487], ["O", "4c", 0.2497, 0.7199, 0.5293], ["O", "4c", 0.2494, 0.7234, 0.9725]], "relaxed_in": "r²SCAN+U (U = 1 eV on Ce and 1.4 eV on Ti)", "starting_structure": "a calculated one from the Materials Project"}, "ground_state": {"method": "r²SCAN+U", "program": "dft", "energy_above_hull_meV_per_atom": 14, "magnetic_order": "ferromagnetic", "kind_of_order_is_decided_in_this_method": false}, "notes_on_the_results": {"notes": ["The gap of these bands, 0.85 eV, is well under HSE06's, 2.16, so their edges may be other states than the real ones, or have other shapes.", "The conduction band may be cerium's 4f, which r²SCAN misplaces.", "The remaining notes are on the crystal's structure and ground state.", "The magnetic order is undecided, since the lowest states are too close to rank with confidence."], "on_the_method": {"known_error": "We have no test on magnets or on bands as narrow as its holes', whose masses depend strongly on the functional and the U, and whose real carriers often hop as small polarons."}}, "run_times": {"this_property": ["r²SCAN+U single point with band energies, 5 runs (20 atoms, 196 k-points, spin-polarised): from 2.2 min (bands at 78 k-points) to 4.9 min (bands at 320 k-points) on 16 vCPUs (Intel Xeon), summing to 17 min.", "BoltzTraP2, band interpolation and Boltzmann transport (20 atoms, 10 bands, 600 irreducible k-points): 10 s on 4 vCPUs (AMD EPYC).", "Together these used 4.5 vCPU-hours."]}}